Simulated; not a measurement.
{"formula": "ScCrRh6", "space_group": "P4/mmm", "property": "relaxed structure and formation energy", "method": {"name": "r²SCAN", "program": "dft", "known_error": "On magnetic metals in our tests, it missed measured formation enthalpies by 0.08 eV per atom and volumes by 2% on average. Its competing phases and elements may have used any of our builds. Put on one zero, their energies agreed within 0.13 meV per atom in nine of ten, but about one magnetic run in fifty ended in another state."}, "notes": ["A learned potential took the relaxation's first steps, and DFT finished it. No distortion of lower symmetry was looked for, except any that an order of spins or orbitals brings, so the crystal may be unstable against one.", "The hull is built from a list of measured and predicted phases of these elements, in the same method. Most of those were relaxed by a learned potential and then loosely by DFT, which in a few left the potential's cell as it was.", "In our tests the cohesive energies of 22 transition metals missed by 0.4 eV per atom on average, and a compound carries its elements' errors in proportion.", "The states at the Fermi level are averaged over about 0.1 eV.", "A label such as Rh1 counts that element's sites, in the structure's order.", "Our list of phases has no other structure of this formula, so none was compared.", "r²SCAN puts the magnetic metals Cr, Fe and Co too low in energy beside many of their compounds, so one that has been made can seem unstable, most of all where that element is among its competing phases. In our tests, the formation energies of CoSb, Co₂P, Zr₂Co, HfCo₂, FeGe, FeSi and Cr₃Si lay about 0.1 to 0.2 eV per atom above measured ones, but those of Pt's alloys with Cr or Fe (CrPt₃, FePt, FePt₃ and Fe₃Pt) lay about as far below.", "r²SCAN can give a metal moments that are too large, or that the real one lacks, and can choose the wrong order."], "values": {"formation_energy_eV_per_atom": -0.383, "energy_above_hull_meV_per_atom": 17, "cohesive_energy_eV_per_atom": 5.4, "band_gap_eV": 0.0, "states_at_fermi_level_per_eV_per_atom": 0.91, "unenhanced_sommerfeld_coefficient_mJ_per_K2_per_mol_of_atoms": 2.15, "density_g_per_cm3": 10.46, "volume_Å3_per_atom": 14.17, "magnetic_order": "antiferromagnetic", "kind_of_order_is_decided_in_this_method": true, "net_moment_μB_per_formula_unit": 0.0, "dimensions_of_bonding": 3, "is_polar": false, "nearest_neighbours_Å": {"Rh–Rh": 2.62, "Cr–Rh": 2.67, "Sc–Rh": 2.72}, "neighbours": {"Sc": "12 Rh (4 at 2.72 and 8 at 2.76 Å) [cuboctahedron]", "Cr": "12 Rh (8 at 2.67 and 4 at 2.72 Å) [cuboctahedron]", "Rh1": "8 Rh at 2.71 Å, 2 Sc at 2.72 Å and 2 Cr at 2.72 Å [cuboctahedron]", "Rh2": "8 Rh (2 at 2.62, 4 at 2.71 and 2 at 2.82 Å), 2 Cr at 2.67 Å and 2 Sc at 2.76 Å [cuboctahedron]"}, "shortest_distances_of_other_pairs_Å": {"Sc–Sc": 3.83, "Cr–Cr": 3.83, "Sc–Cr": 3.85}, "lowest_mixture_of_other_formulas": [{"formula": "CrRh3", "space_group": "Pm-3m", "share_of_atoms": 0.5, "formation_energy_eV_per_atom": -0.155, "structure_is_from": "the Materials Project"}, {"formula": "ScRh3", "space_group": "Pm-3m", "share_of_atoms": 0.5, "formation_energy_eV_per_atom": -0.646, "structure_is_from": "the Materials Project"}], "energy_above_that_mixture_meV_per_atom": 17}, "structure": {"cell": {"a": 5.444, "c": 3.827}, "sites": [["Sc", "1a", 0, 0, 0], ["Cr", "1c", 0.5, 0.5, 0], ["Rh", "2f", 0, 0.5, 0], ["Rh", "4k", 0.259, 0.259, 0.5]], "relaxed_in": "r²SCAN", "before_relaxation": {"source": "a calculated one from the Alexandria database", "space_group": "P4/mmm", "cell": {"a": 5.492, "c": 3.809}, "sites": [["Sc", "1a", 0, 0, 0], ["Cr", "1c", 0.5, 0.5, 0], ["Rh", "2f", 0, 0.5, 0], ["Rh", "4k", 0.2618, 0.2618, 0.5]]}}, "notes_on_the_results": {"notes": ["The formation energy is relative to hcp Sc (ferromagnetic in r²SCAN, unlike the real metal; the moments lower that metal by about 40 meV per Sc atom), antiferromagnetic bcc Cr and fcc Rh."]}, "run_times": {"relaxation_and_ground_state": ["The learned potential PET-OMat, first guess at the structure, which DFT may not use (8 atoms): 11 s on 4 vCPUs (AMD EPYC).", "r²SCAN single point, 8 runs: from 7 s (8 atoms, 350 k-points, light settings) to 30 s (16 atoms, 192 k-points, spin-polarised, light settings) on 4 vCPUs (AMD EPYC), summing to 2.7 min.", "r²SCAN single point, 3 runs (16 atoms, spin-polarised): from 11 s (192 k-points, light settings) to 16 s (392 k-points) on 16 vCPUs (AMD EPYC), summing to 42 s.", "r²SCAN relaxation, 2 runs (spin-polarised, 5 steps): 10 s (8 atoms, 320 k-points) and 30 s (16 atoms, 392 k-points) on 16 vCPUs (AMD EPYC).", "r²SCAN single point with band energies (16 atoms, 392 k-points, bands at 100 k-points, spin-polarised): 31 s on 16 vCPUs (AMD EPYC).", "Together these used 42 vCPU-minutes."]}}